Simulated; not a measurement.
{"formula": "HfZr2Pd5", "space_group": "Pbam", "property": "Bader charges", "method": {"name": "r²SCAN, with Bader's analysis of the density", "program": "our DFT code", "known_error": "In our tests on over 100 crystals, our DFT code's and VASP's mean charges of an element differed by 0.01 e in the median, and by about 0.3 e at most, in perchlorates, where our DFT code's match a calculation with all the electrons."}, "notes": ["Sites are numbered by element in the order of the structure's list, and are given only where an element's atoms differ by 0.05 e or more.", "A Bader charge is not an oxidation state: in a salt it's usually smaller, and in an alloy it also counts how the atoms share the space.", "Our own script averages the atoms' charges, and gives any maximum of the density on a bond between two like atoms of a non-metal or metalloid to those atoms.", "Electrons between the atoms, as in an electride, count as an atom's unless the density has a maximum there.", "The values leave out spin–orbit coupling."], "structure": {"cell": {"a": 5.66, "b": 10.44, "c": 4.725}, "sites": [["Hf", "2a", 0, 0, 0], ["Zr", "4h", 0.1532, 0.35, 0.5], ["Pd", "2c", 0, 0.5, 0], ["Pd", "4g", 0.1965, 0.7432, 0], ["Pd", "4h", 0.1748, 0.0923, 0.5]], "relaxed_in": "r²SCAN", "starting_structure": "a calculated one from the Alexandria database"}, "values": {"mean_charges_e": {"Hf": 1.76, "Zr": 1.71, "Pd": -1.03}, "charges_of_unlike_sites_e": {"Pd1": -0.93, "Pd2": -0.86, "Pd3": -1.26}, "mean_basin_volumes_Å3": {"Hf": 13.3, "Zr": 13.6, "Pd": 19.8}}, "ground_state": {"method": "r²SCAN", "program": "our DFT code", "energy_above_hull_meV_per_atom": 76, "magnetic_order": "none"}, "run_times": {"this_property": ["Our DFT code, r²SCAN single point with Bader charges (16 atoms, 336 k-points): 40 s on 16 vCPUs (Intel Xeon)."]}}